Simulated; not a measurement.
{"formula": "Ba2La4Ti5O18", "space_group": "R3m", "property": "spin–orbit splittings at the band edges", "method": {"name": "r²SCAN with spin–orbit coupling", "program": "dft", "known_error": "In our tests on 11 semiconductors with no atom heavier than tellurium, r²SCAN's split-off energies were typically 5% under the measured ones (in Carrier and Wei, arXiv:cond-mat/0403409), while its gaps are usually too narrow, and its spin splittings have had only one test against measurement (Sakano et al., arXiv:1205.3005)."}, "notes": ["The bands, and so the gap, were made self-consistent with spin–orbit coupling, with no atom moved.", "The remaining notes are on the crystal's structure and ground state.", "The gap in r²SCAN is typically 20 to 30% too narrow, by our tests."], "caution": "Some of these results are doubtful; see the notes after them.", "values": {"r²SCAN_gap_without_the_coupling_eV": 2.89, "r²SCAN_gap_with_the_coupling_eV": 2.88, "valence_top_at": "Γ", "conduction_bottom_at": "Γ", "valence_spin_splitting_meV": 0, "valence_spin_splitting_coefficient_α_eV_Å": "under 0.05", "conduction_spin_splitting_meV": 0, "conduction_spin_splitting_coefficient_α_eV_Å": "under 0.05"}, "structure": {"cell": {"a": 5.572, "c": 40.297}, "sites": [["Ba", "3a", 0, 0, 0], ["Ba", "3a", 0, 0, 0.4492], ["La", "3a", 0, 0, 0.1752], ["La", "3a", 0, 0, 0.2725], ["La", "3a", 0, 0, 0.7225], ["La", "3a", 0, 0, 0.8988], ["Ti", "3a", 0, 0, 0.087], ["Ti", "3a", 0, 0, 0.3617], ["Ti", "3a", 0, 0, 0.5371], ["Ti", "3a", 0, 0, 0.6347], ["Ti", "3a", 0, 0, 0.8111], ["O", "9b", 0.1602, 0.8398, 0.2241], ["O", "9b", 0.166, 0.834, 0.0597], ["O", "9b", 0.1664, 0.8336, 0.7821], ["O", "9b", 0.167, 0.833, 0.6134], ["O", "9b", 0.1682, 0.8318, 0.3379], ["O", "9b", 0.1703, 0.8297, 0.5055]], "relaxed_in": "r²SCAN", "starting_structure": "a calculated one from the Materials Project"}, "ground_state": {"method": "r²SCAN", "program": "dft", "energy_above_hull_meV_per_atom": 54, "magnetic_order": "none"}, "notes_on_the_results": {"notes": ["Without the coupling, the conduction edge at Γ has three levels within 24 meV. With it, the second pair of levels there lies 15 meV higher than the first, and the third 46 meV higher. The closest fit to one threefold level has a split-off energy of 32 meV, with the reverse of the coupling's sign in p orbitals. That doesn't count as a value, since they may be unrelated f levels of La.", "Without the coupling, the valence edge isn't a threefold level that lies clear of the other bands, so it gets no split-off energy.", "Spins at the valence edge: the band's two branches lie within 1 meV of each other. Near Γ they have no splitting that is linear in k, or one with a coefficient under 0.05 eV Å. The fit gives about 0.009, which is too small to be resolved here.", "Spins at the conduction edge: the band's two branches lie within 1 meV of each other. Near Γ they have no splitting that is linear in k, or one with a coefficient under 0.05 eV Å."]}, "run_times": {"this_property": ["r²SCAN+SOC single point with band energies (29 atoms, 32 k-points, with a search for the band edges over many further k-points): 93 s on 16 vCPUs (Intel Xeon)."]}}